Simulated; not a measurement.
{"formula": "NaGaO2", "space_group": "Pna2_1", "property": "point defect", "of": {"defect": "F on O's site", "site": ["O", "4a", 0.0398, 0.5888, 0.3617]}, "method": {"name": "r²SCAN supercell at one k-point, searched from several starting structures in PBEsol, corrected for its size, and set against HSE06's band edges", "program": "VASP 6.6.1, with our DFT code for the band edges and the permittivity, and pydefect 0.10.1 for the correction"}, "notes": ["The remaining notes are on the crystal's structure and ground state.", "The gap in r²SCAN is typically 20 to 30% too narrow, by our tests."], "caution": "Some of these results are doubtful; see the notes after them.", "structure": {"cell": {"a": 5.516, "b": 7.189, "c": 5.284}, "sites": [["Na", "4a", 0.0673, 0.1225, 0], ["Ga", "4a", 0.0639, 0.6262, 0.0159], ["O", "4a", 0.0398, 0.5888, 0.3617], ["O", "4a", 0.1124, 0.1632, 0.4353]], "relaxed_in": "r²SCAN", "starting_structure": "a measured one from the Crystallography Open Database"}, "values": {"host_band_gap_eV": 4.66, "stable_charges": null, "transition_levels": [{"charges": "+1/0", "above_valence_band_eV": null, "below_conduction_band_eV": null}, {"charges": "0/-1", "above_valence_band_eV": null, "below_conduction_band_eV": null}], "formation_energy_with_fermi_level_at_valence_band_top_eV": {"+1": -2.26, "0": null, "-1": 6.37}, "formation_energy_with_fermi_level_in_mid_gap_eV": 0.07, "growth_for_these_energies": {"favours_the_defect": "most", "chemical_potentials_from_elements_at_0_K_eV": {"F": -4.56, "O": -3.36}, "in_equilibrium_with": ["solid NaF from the Materials Project", "solid GaO from our own calculations"]}, "unpaired_electrons": {"+1": 0, "0": 1, "-1": 0}}, "ground_state": {"method": "r²SCAN", "program": "our DFT code", "energy_above_hull_meV_per_atom": 0, "magnetic_order": "none"}, "notes_on_the_results": {"notes": ["Charges from +1 to −1 were calculated, in a supercell of 64 atoms whose images lie 10.5 Å apart. There, at one mean-value k-point, away from Γ, VASP relaxed 13 defect structures with PBEsol, and then, with r²SCAN, the best at each charge that the defect held. A relaxation stops, often at its first step in the second functional, once it is predicted to gain under 4 meV more in the first or 8 meV in the second, and that gain is counted. One that runs out of steps may have up to 50 meV left. The size correction (after Kumagai and Oba) uses a static permittivity of 5.3 to 6.8 by axis. Of two sites it is on the one that is lowest at a charge of +1, by 0.03 eV in PBEsol. Its other charges were started only there, and on another site its levels may differ.", "Aligned by the mean electrostatic potential, HSE06's valence-band top lies 0.76 eV below r²SCAN's, and its conduction-band bottom 0.34 eV above r²SCAN's, whose gap is 3.56 eV with the supercell's settings. Unless it is said below, a deep level stays put while those edges move, so its depth changes by that edge's shift.", "The charges' crossing (+1/−1) lies 4.31 eV above the valence-band top.", "At a charge of +1, it has 2 Ga at 2.00 Å and 2 Na at 2.36 to 2.40 Å, where O had 2 Ga at 1.84 Å and 2 Na at 2.29 Å. At a charge of −1, it has 2 Na at 2.06 to 2.09 Å and 2 Ga at 2.17 to 2.38 Å, where O had 2 Ga at 1.84 Å and 2 Na at 2.29 Å (of which 1 Ga is now 2.81 Å away), and lies 1.4 Å off the site. At a charge of 0 the defect has the localised electron. 40% of its orbital is on one Ga, with 32% in all on three O and 8% on one F nearby. The Ga's 3 bonds to O, of 1.82 Å, lengthen by 0.07 Å, and its bond to F, of 1.99 Å, lengthens by 0.50 Å.", "The following capture's numbers are only for information, and aren't settled, since the energy of one of its two charges isn't. At a charge of 0 the defect can capture a hole from the valence-band top, which frees 4.03 eV. The atoms then move, by 3.6 amu^½ Å in mass-weighted distance, and give 1.59 eV to phonons, so the emission peaks at 2.44 eV. Of that relaxation, 0.35 eV is the correction for the cell's size, mostly for the ions' polarisation beyond it. The motion and its forces are only those within the cell. By the forces that set off that motion, the phonons' mean energy is 49 meV, and so the Huang–Rhys factor is 33. That makes the band 0.66 eV wide at half its height in the cold, and 0.76 eV at 300 K. The two states' parabolas cross 0.94 eV up, which is the classical barrier to capture without light. Any error in HSE06's gap passes into these energies.", "At a charge of 0 the electron is loosely trapped. In our tests such ones came out up to 1.1 eV deeper than in HSE06, so that charge's energy and levels aren't settled.", "These numbers aren't settled, and are only for information. The charges that came out stable are +1, 0 and −1. With the Fermi level at the valence-band top, the formation energy came out at 1.78 eV at a charge of 0. A localised carrier's energy is from an orbital of the distorted cell without it, and moves with its band edge from r²SCAN to HSE06. Counted from the valence-band top, the runs put the level (+1/0) at 4.03 eV and the level (0/−1) at 4.60 eV.", "F₂ and O₂ are taken as no richer than at 1000 K and 1 bar, and all else is at 0 K. With the Fermi level less than 2.26 eV above the valence-band top its energy is below zero, so it would form until it had pushed the Fermi level back.", "Only the nearest neighbours are listed, so longer bonds may be left out. HSE06 often makes so wide a gap too narrow, by a few tenths of an eV or, in the widest, by over 2 eV, so levels may lie further from one edge or both than is given, and one just inside the true gap may be missed. The edges' error also passes into the formation energies of charged states, and of those with a shallow or localised carrier."], "on_the_method": {"known_error": "Twenty donors' levels were 0.15 eV from measured ones on average, but the seven deeper than 0.1 eV were 0.4 off and the worst 1.4; formation energies were 0.5 eV off for Schottky and Frenkel pairs, nearly all in halides, and a like calculation of neutral oxygen vacancies was 0.8 eV off."}}, "run_times": {"this_property": ["Our DFT code, r²SCAN single point (16 atoms, 48 k-points): 7 s on 4 vCPUs (AMD EPYC).", "Our DFT code, HSE06 single point with band energies (16 atoms, 36 k-points, bands at 1 k-point): 28 s on 16 vCPUs (Intel Xeon).", "Our DFT code, r²SCAN single point with band energies (16 atoms, 96 k-points, bands at 4 k-points): 17 s on 4 vCPUs (Intel Xeon 6975P-C).", "Our DFT code, r²SCAN DFPT Γ-point phonons, permittivity and Born charges with their ground state (16 atoms, 48 k-points, further k-points of its own for the field's response): 1.7 min on 4 vCPUs (Intel Xeon 6975P-C).", "pydefect, finite-size charge corrections, 18 runs: 2 s each on 4 vCPUs (Intel Xeon), summing to 36 s.", "Its runs, timed or not, include those on the perfect crystal, and any on an element, but not those behind its hull of competing phases."]}}